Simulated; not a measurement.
{"formula": "Mg2TiO4", "space_group": "Pbam", "property": "electric field gradients and quadrupole couplings", "method": {"name": "r²SCAN", "program": "dft", "known_error": "In our tests on 74 crystals, 83 quadrupole couplings of various elements lay typically 10% from the measured ones, and within 25% four times in five, though small ones can be far off."}, "notes": ["The gradients are for atoms at rest. Vzz is the tensor's principal value of largest size. A coupling is the size of eQVzz/h, for the isotope's tabulated quadrupole moment Q (Stone, IAEA, INDC(NDS)-0833, 2021). A site's number counts its element's sites in the structure's order.", "The remaining notes are on the crystal's structure and ground state.", "In a wide-gap oxide of Ti, V, Nb, Ta, Mo or W, the gap in r²SCAN is typically 0 to 15% below the measured edge of absorption, by our tests."], "caution": "The crystal's structure or ground state is in some doubt; see the notes after the results.", "structure": {"cell": {"a": 5.089, "b": 9.532, "c": 2.941}, "sites": [["Mg", "4g", 0.0209, 0.2903, 0], ["Ti", "2b", 0, 0, 0.5], ["O", "4g", 0.2095, 0.0786, 0], ["O", "4h", 0.206, 0.8245, 0.5]], "relaxed_in": "r²SCAN", "starting_structure": "a calculated one from the Alexandria database"}, "values": {"sites": {"Mg": {"Vzz_1e21_V_per_m2": 1.43, "asymmetry": 0.67, "isotope": "25Mg", "quadrupole_coupling_size_MHz": 6.88, "highest_NQR_line_MHz": 1.92}, "Ti": {"Vzz_1e21_V_per_m2": 1.94, "asymmetry": 0.16, "Vzz_axis": "at 50° to its shortest bond (to O)", "isotope": "49Ti", "quadrupole_coupling_size_MHz": 11.6, "highest_NQR_line_MHz": 2.48}, "O1": {"Vzz_1e21_V_per_m2": -1.54, "asymmetry": 0.57, "isotope": "17O", "quadrupole_coupling_size_MHz": 0.956, "highest_NQR_line_MHz": 0.271}, "O2": {"Vzz_1e21_V_per_m2": 0.79, "asymmetry": 0.44, "isotope": "17O", "quadrupole_coupling_size_MHz": 0.489, "highest_NQR_line_MHz": 0.142}}}, "ground_state": {"method": "r²SCAN", "program": "dft", "energy_above_hull_meV_per_atom": 67, "magnetic_order": "none"}, "notes_on_the_results": {"notes": ["The remaining notes are on the crystal's structure and ground state.", "Another structure of this formula, one from the Materials Project in space group P4_122, lies 62 meV per atom below the crystal."]}, "run_times": {"this_property": ["r²SCAN single point with electric field gradients (14 atoms, 270 k-points): 13 s on 4 vCPUs (AMD EPYC)."]}}